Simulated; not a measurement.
{"property": "formation energy and charge levels of a defect in a 2D semiconductor or insulator", "host": "monolayer MoTe₂ (2H)", "formula": "MoTe2", "defect": "Sr on a site of Mo", "symbol": "Sr_Mo", "series": ["Atoms on a site of Mo, in monolayer MoTe₂, with what is put in changing", "Monolayers with Sr on the site of a cation, with the host changing"], "method": "Plane-wave PAW DFT in our DFT code, on a free-standing monolayer that repeats only in its plane, with no symmetry and no vibrations. r²SCAN+rVV10 made 69 rough relaxations in a cell of 36 sites at one k-point, from different sites, remade bonds, random moves and net spins, and from the lowest neutral shapes among 120 relaxations in a learned potential. The search had no starts from the learned potential PET-MAD. In 3,051 other cases its starts gave a neutral form over 0.1 eV (4% of a typical gap) below the other first starts' in 1.0%, and such a form of another defect in 2.4%. That test covered only neutral states. r²SCAN+rVV10 relaxed the lowest few at each charge in the main cell of 108 sites at Γ, and HSE06, which has no dispersion here, relaxed the lowest few of those, and each charge's shape at the next. r²SCAN+rVV10 also tried HSE06's lowest. rev-vdW-DF2 relaxed only r²SCAN+rVV10's lowest, or failing that HSE06's. Each of these three functionals has its own lattice, which is held. Forces were brought under 0.025 eV/Å. The charges from −2 to +2 were tried. The screened hybrid is a single point on HSE06's structure. It is r²SCAN with a share of exact exchange that follows the sheet's calculated screening, from 5% at short range to 100% at long range. Spin–orbit coupling is only in the values that name it, which are single points with any moment along the normal. Each listed charge's lowest state in the main cell was tested by our DFT code's search for lower electronic states. A charged cell is corrected to a lone defect by our own form of the dielectric-slab correction (after Komsa and others, Phys. Rev. X 4, 031044), with r²SCAN+rVV10's static polarisabilities and the far atoms' potentials.", "lab_check_and_known_error": "This kind missed its lab check for levels, sites and ionisation energies, and passed it for the type of doping. The levels were measured by tunnelling in Mo and W dichalcogenides on substrates, while these sheets are free, and are themselves uncertain by 0.1 to 0.35 eV. With spin–orbit shifts added, HSE06's one-electron levels missed 21 measured depths by 0.30 eV on average (14% of the gap, against a mark of 10%), mostly by being shallower, and ordered 87% of clearly different pairs rightly. Its charge transition levels missed 12 by 0.29 eV (15%), the screened hybrid's by 0.27 (14%), and both ordered only 55% rightly. HSE06 had the measured type of doping in 24 of 26 cases, and the site, shape or spin in 10 of 14, some of them measured on thicker crystals, and two hosts' ionisation energies missed by 3% on average. Before doubtful measurements were set aside those were 25 of 29, 10 of 15 and, for three hosts, 6%. No formation energy was checked against a measurement. In r²SCAN+rVV10, and mostly in Mo and W dichalcogenides, a cell about twice as large moved formation energies and levels by 0.02 eV on average (under 1% of the mean energy or gap), though a shallow carrier's can move by 0.2. In that functional VASP repeated 49 formation energies to 0.02 eV on average (0.7% of their mean size), and 99 levels to under 0.01 eV (0.3% of the gap). In 59 cases from across this kind, a search with three times the starts found an HSE06 state that was over 0.1 eV lower (4% of a typical gap) at 10 of 195 charges, by up to 0.85 eV, though at none in a Mo or W dichalcogenide.", "definitions": "A defect counts as named while its guests stay near their sites and no other atom leaves its own by most of a bond. Other defects of the same atoms, such as swaps, weren't searched in full. Charge transition levels are thermodynamic, between the lowest shapes and spins found at each charge, and include the weakly screened energy of charging a sheet in vacuum. Of the band gaps, only the screened hybrid's and G₀W₀'s have that energy too, so a level just beyond another method's edge (a negative depth) can be inside a free sheet's gap. The screened hybrid's depths can be a few tenths of an eV too large, as its gap is mostly wider than G₀W₀'s and lacks spin–orbit coupling. A substrate or a dielectric would narrow the gap, and make donors and acceptors shallower. A carrier spreads over the cell if its mean weight on the outer half of the atoms is over 60% of that on all. A charge that is only such a carrier isn't counted, and a method that doesn't hold a charge has no value for its levels. A defect that is positive at mid-gap acts as a donor, and one that is negative as an acceptor, while a neutral one may still be a deep trap. There two charges are given where a level lies within 0.1 eV, and a neutral defect's spread carrier counts as given up. The screening length is 2π times the in-plane polarisability. One-electron levels are Kohn–Sham eigenvalues above that method's valence band, aligned by the far atoms with no charge correction. They're among the ten bands on either side of the last filled one, less those that spread over the cell. Without spin or spin–orbit coupling each holds two electrons. HSE06's solid reservoirs have r²SCAN+rVV10's cells, which are scaled to its own minimum unless they hold layers, chains or molecules. In a limit that is rich in one of the host's elements, the monolayer sets the other's, and no further compound is considered. A method in which the monolayer is unstable against its elements has no such limits. Heights count from the bent sheet, and nearest atoms are in Å from the defect's middle, with z along the normal. Moments are Hirshfeld's. A small v is a vacancy.", "notes": ["Sr_Mo(0) has another spin within 0.05 eV in HSE06, so its spin is undecided.", "Sr_Mo(-1) has another spin within 0.05 eV in HSE06, so its spin is undecided.", "Sr_Mo(-2) is counted, in r²SCAN+rVV10 and the runs that start from it, with a net spin of 2 μB.", "Sr_Mo(-2) has another spin within 0.05 eV in HSE06, so its spin is undecided.", "In HSE06 the level to the charge +2 lies well inside the valence band, and isn't listed.", "In the screened hybrid the charge -2 is stable over less than 0.15 eV, which is within the method's error."], "host_values": {"lattice_constants_Å": {"HSE06": [3.512], "r²SCAN+rVV10": [3.54], "rev-vdW-DF2": [3.538]}, "bonds_in_HSE06_Å": {"Mo–Te": [2.7]}, "band_gap_eV": {"HSE06": 1.57, "screened hybrid": 1.9, "r²SCAN+rVV10": 1.17, "rev-vdW-DF2": 1.11, "r²SCAN+rVV10 with spin–orbit coupling": 1.04, "G₀W₀ from r²SCAN, on HSE06's structure": 1.67}, "valence_band_from_the_vacuum_eV": {"HSE06": -5.22, "screened hybrid": -5.4, "r²SCAN+rVV10": -5.08, "rev-vdW-DF2": -5.08, "r²SCAN+rVV10 with spin–orbit coupling": -4.95}, "static_screening_length_in_r²SCAN+rVV10_Å": 67.6, "carriers_trapped_by_the_perfect_sheet": {"about": "In the same cells and methods, the sheet with no defect was searched for a pair of holes or of electrons that traps itself, from joined atoms and broken bonds, and in HSE06 for a single carrier, from a few distortions. A positive depth means that they are lower trapped than in the band, and a negative one that the state is metastable. No barrier to trapping was calculated, and none of this was checked against a measurement.", "states": [{"carriers": "an electron", "structure_in_HSE06": "No bond is made or broken. The largest moment is 0.78 μB, on Mo.", "transition": "(0/-1)", "below_the_conduction_band_eV": {"HSE06": -0.06, "screened hybrid": 0.02}}, {"carriers": "two electrons", "structure_in_HSE06": "No bond is made or broken. The largest moment is 0.80 μB, on Mo.", "transition": "(0/-2)", "below_the_conduction_band_eV": {"HSE06": -0.33, "screened hybrid": -0.24}}]}, "formation_energy_eV_per_formula_unit": {"HSE06": -1.0, "r²SCAN+rVV10": -0.66, "rev-vdW-DF2": -0.53}}, "formation_energy_when_neutral_eV": {"from fcc Sr and bcc Mo": {"HSE06": 2.05, "r²SCAN+rVV10": 1.47, "rev-vdW-DF2": 1.67}, "on the two limits": "They are lower bounds, since a guest's own compounds with the host's elements may form first, which can raise them by several eV.", "Mo-rich, with Sr from fcc Sr": {"HSE06": 2.05, "r²SCAN+rVV10": 1.47, "rev-vdW-DF2": 1.67}, "Te-rich, with Sr from fcc Sr": {"HSE06": 1.05, "r²SCAN+rVV10": 0.8, "rev-vdW-DF2": 1.13}}, "charge_with_the_Fermi_level_at_mid_gap": {"HSE06": "-1", "screened hybrid": "-1", "r²SCAN+rVV10": "-1", "rev-vdW-DF2": "-1"}, "charges_stable_within_the_gap": {"HSE06": [0, -1, -2], "screened hybrid": [1, 0, -1, -2]}, "charge_transition_levels": [{"transition": "(+1/0)", "from_the_vacuum_eV": {"HSE06": -5.26, "screened hybrid": -5.23, "r²SCAN+rVV10": -5.23, "rev-vdW-DF2": -5.19, "r²SCAN+rVV10 with spin–orbit coupling": -5.19}, "above_the_valence_band_eV": {"HSE06": -0.04, "screened hybrid": 0.17, "r²SCAN+rVV10": -0.16, "rev-vdW-DF2": -0.11, "r²SCAN+rVV10 with spin–orbit coupling": -0.24}, "below_the_conduction_band_eV": {"HSE06": 1.61, "screened hybrid": 1.73, "r²SCAN+rVV10": 1.33, "rev-vdW-DF2": 1.22, "r²SCAN+rVV10 with spin–orbit coupling": 1.28}}, {"transition": "(0/-1)", "from_the_vacuum_eV": {"HSE06": -4.72, "screened hybrid": -4.7, "r²SCAN+rVV10": -4.7, "rev-vdW-DF2": -4.65, "r²SCAN+rVV10 with spin–orbit coupling": -4.66}, "above_the_valence_band_eV": {"HSE06": 0.49, "screened hybrid": 0.7, "r²SCAN+rVV10": 0.38, "rev-vdW-DF2": 0.43, "r²SCAN+rVV10 with spin–orbit coupling": 0.29}, "below_the_conduction_band_eV": {"HSE06": 1.08, "screened hybrid": 1.21, "r²SCAN+rVV10": 0.8, "rev-vdW-DF2": 0.68, "r²SCAN+rVV10 with spin–orbit coupling": 0.75}}, {"transition": "(-1/-2)", "caution": "Some of these results are doubtful; see the notes after them.", "from_the_vacuum_eV": {"HSE06": -3.83, "screened hybrid": -3.71, "r²SCAN+rVV10": -3.79, "rev-vdW-DF2": -3.87, "r²SCAN+rVV10 with spin–orbit coupling": -3.77}, "above_the_valence_band_eV": {"HSE06": 1.39, "screened hybrid": 1.69, "r²SCAN+rVV10": 1.29, "rev-vdW-DF2": 1.21, "r²SCAN+rVV10 with spin–orbit coupling": 1.18}, "below_the_conduction_band_eV": {"HSE06": 0.18, "screened hybrid": 0.22, "r²SCAN+rVV10": -0.11, "rev-vdW-DF2": -0.1, "r²SCAN+rVV10 with spin–orbit coupling": -0.14}, "notes_on_the_results": {"caution": ["In the screened hybrid the perfect sheet's own level for trapped electrons is deeper than this one or within 0.2 eV of it, so in this step the defect holds them little better, if at all. At the charge -2, r²SCAN+rVV10 has another shape or spin than HSE06, and rev-vdW-DF2 starts from that."]}}], "agreement_of_the_methods": "HSE06, r²SCAN+rVV10 and rev-vdW-DF2 agree on the sign of the formation energy from the elements, and span 0.58 eV, or 28% of the largest. HSE06, screened hybrid, r²SCAN+rVV10 and rev-vdW-DF2 agree on its charge at mid-gap. From the vacuum, the 4 functionals' (+1/0) levels span 0.07 eV, or 4% of HSE06's gap. From the vacuum, the 4 functionals' (0/-1) levels span 0.07 eV, or 4% of HSE06's gap. From the vacuum, the 4 functionals' (-1/-2) levels span 0.16 eV, or 10% of HSE06's gap.", "states": [{"charge": 1, "method": "HSE06", "net_spin_μB": 1, "structure": "One Sr lies on a site of Mo, with 6 Te at 3.05 Å and 6 Mo at 3.71 (×2), 3.75 (×2) and 3.79 (×2) Å.", "largest_moments_μB": ["Mo 0.54", "Mo 0.54", "Mo 0.18", "Mo -0.11", "Mo -0.11", "Mo -0.09", "Mo -0.09"], "Bader_charges_e": ["Sr +1.28"], "one_electron_levels_in_the_gap_eV": {"HSE06": ["0.55: up, empty, 70% on Mo, 28% on Te", "0.59: up, empty, 64% on Mo, 32% on Te", "1.05: up, empty, 75% on Mo, 25% on Te", "0.56 (×2): down, empty, 67% on Mo, 30% on Te", "1.02: down, empty, 67% on Mo, 29% on Te", "1.27: down, empty, 70% on Mo, 29% on Te"], "r²SCAN+rVV10 with spin–orbit coupling": ["0.11: empty", "0.15 (×2): empty", "0.19: empty", "0.50: empty", "0.64: empty", "0.83: empty"]}, "charge_correction_eV": 0.61, "nearest_atoms": ["Sr 0.00 0.00 0.01", "Te -2.08 -1.19 1.89", "Te 2.08 -1.19 1.89", "Te 2.08 -1.19 -1.89", "Te -2.07 -1.19 -1.89", "Te 0.00 2.43 -1.86", "Te 0.00 2.43 1.86", "Mo 1.92 -3.18 0.00", "Mo -1.92 -3.18 0.00", "Mo 3.74 -0.12 0.00", "Mo -3.74 -0.12 0.00", "Mo -1.78 3.34 0.00", "Mo 1.78 3.35 0.00"]}, {"charge": 0, "method": "HSE06", "net_spin_μB": 2, "structure": "One Sr lies on a site of Mo, with 6 Te at 3.05 Å and 6 Mo at 3.67 (×2), 3.72 (×2) and 3.77 (×2) Å.", "largest_moments_μB": ["Mo 0.61", "Mo 0.60", "Mo 0.45", "Mo 0.45", "Mo 0.17", "Mo 0.17", "Mo -0.12"], "Bader_charges_e": ["Sr +1.28"], "one_electron_levels_in_the_gap_eV": {"HSE06": ["0.59: up, empty, 66% on Mo, 31% on Te", "1.00: up, empty, 75% on Mo, 25% on Te", "1.56: up, empty, 56% on Mo, 43% on Te", "0.61: down, empty, 66% on Mo, 31% on Te", "0.98: down, empty, 71% on Mo, 26% on Te", "1.13: down, empty, 65% on Mo, 31% on Te, 5% on Sr", "1.51: down, empty, 67% on Mo, 33% on Te"], "r²SCAN+rVV10 with spin–orbit coupling": ["0.15: empty", "0.22: empty", "0.47: empty", "0.61 (×2): empty", "1.02: empty"]}, "nearest_atoms": ["Sr 0.00 0.00 -0.01", "Te -0.02 2.40 1.88", "Te -2.09 -1.18 1.88", "Te 2.04 -1.18 -1.93", "Te 2.04 -1.17 1.91", "Te -0.03 2.41 -1.89", "Te -2.10 -1.18 -1.89", "Mo 3.67 -0.07 0.00", "Mo 1.90 -3.14 0.00", "Mo 1.77 3.28 0.00", "Mo -1.95 -3.17 0.00", "Mo -1.77 3.32 0.00", "Mo -3.76 -0.13 0.00"], "next_states_found": [{"higher_by_eV": {"HSE06": 0.0}, "net_spin_μB": 0, "structure": "One Sr lies on a site of Mo, with 6 Te at 3.04 (×4) and 3.06 (×2) Å and 6 Mo at 3.68 (×2), 3.73 (×2) and 3.77 (×2) Å. Its moments are opposed (a broken-symmetry state), so this isn't a true gap between multiplets."}, {"higher_by_eV": {"HSE06": 0.04}, "net_spin_μB": 4, "structure": "One Sr lies 0.09 Å sideways from a site of Mo, with 6 Te at 3.06 (×4) and 3.08 (×2) Å and 6 Mo at 3.59 (×2), 3.69 (×2) and 3.77 (×2) Å."}]}, {"charge": -1, "method": "HSE06", "net_spin_μB": 3, "structure": "One Sr lies on a site of Mo, with 6 Te at 3.05 Å and 6 Mo at 3.70 Å.", "largest_moments_μB": ["Mo 0.54", "Mo 0.54", "Mo 0.54", "Mo 0.53", "Mo 0.53", "Mo 0.53", "Mo 0.16"], "Bader_charges_e": ["Sr +1.27"], "one_electron_levels_in_the_gap_eV": {"HSE06": ["0.93: up, empty, 75% on Mo, 25% on Te", "1.55 (×2): up, empty, 55% on Mo, 44% on Te", "1.10 (×2): down, empty, 70% on Mo, 26% on Te", "1.20: down, empty, 63% on Mo, 32% on Te, 5% on Sr"], "r²SCAN+rVV10 with spin–orbit coupling": ["0.54: empty", "0.59 (×2): empty", "0.67: empty"]}, "charge_correction_eV": 0.67, "nearest_atoms": ["Sr 0.00 0.00 -0.01", "Te 0.00 2.37 1.91", "Te 2.05 -1.18 1.91", "Te -2.05 -1.18 1.91", "Te -2.05 -1.18 -1.92", "Te 2.05 -1.18 -1.92", "Te 0.00 2.37 -1.92", "Mo -1.76 3.26 0.00", "Mo 1.94 -3.15 0.00", "Mo 3.70 -0.10 0.00", "Mo 1.76 3.26 0.00", "Mo -1.94 -3.15 0.00", "Mo -3.70 -0.10 0.00"], "next_states_found": [{"higher_by_eV": {"HSE06": 0.02}, "net_spin_μB": 1, "structure": "One Sr lies on a site of Mo, with 6 Te at 3.05 Å and 6 Mo at 3.71 Å. Its moments are opposed (a broken-symmetry state), so this isn't a true gap between multiplets."}]}, {"charge": -2, "method": "HSE06", "net_spin_μB": 4, "structure": "One Sr lies on a site of Mo, with 6 Te at 3.04 Å and 6 Mo at 3.74 Å.", "largest_moments_μB": ["Mo 0.78", "Mo 0.78", "Mo 0.78", "Mo 0.78", "Mo 0.78", "Mo 0.78", "Mo -0.16"], "Bader_charges_e": ["Sr +1.28"], "one_electron_levels_in_the_gap_eV": {"HSE06": ["0.32: up, filled, 75% on Mo, 25% on Te", "1.40 (×2): up, empty, 50% on Mo, 49% on Te", "1.35 (×2): down, empty, 70% on Mo, 28% on Te", "1.39: down, empty, 65% on Mo, 31% on Te"], "r²SCAN+rVV10 with spin–orbit coupling": ["0.11: filled", "0.17: filled", "0.23: filled", "0.61: empty", "0.74: empty", "0.89: empty"]}, "charge_correction_eV": 2.65, "nearest_atoms": ["Sr 0.00 0.00 0.00", "Te 0.00 2.37 1.90", "Te -2.05 -1.19 1.91", "Te 2.05 -1.19 1.91", "Te -2.06 -1.19 -1.91", "Te 0.00 2.37 -1.91", "Te 2.06 -1.19 -1.91", "Mo 3.74 -0.15 0.00", "Mo -3.74 -0.15 0.00", "Mo -1.74 3.31 0.00", "Mo 1.74 3.31 0.00", "Mo -2.00 -3.16 0.00", "Mo 2.00 -3.16 0.00"], "next_states_found": [{"higher_by_eV": {"HSE06": 0.02}, "net_spin_μB": 2, "structure": "One Sr lies on a site of Mo, with 6 Te at 3.04 (×4) and 3.05 (×2) Å and 6 Mo at 3.70 (×2) and 3.71 (×4) Å. Its moments are opposed (a broken-symmetry state), so this isn't a true gap between multiplets."}, {"higher_by_eV": {"HSE06": 0.54}, "net_spin_μB": 0, "structure": "One Sr lies on a site of Mo, with 6 Te at 3.04 Å and 6 Mo at 3.69 Å."}]}], "run_times": ["r²SCAN+rVV10 single point in our DFT code (36 atoms): 14 s on 4 vCPUs (AMD EPYC).", "r²SCAN+rVV10 rough relaxations of the search, up to eight in turn, in our DFT code, 21 runs (36 atoms): 44 to 1,381 s each on 4 vCPUs (AMD EPYC 9755).", "relaxations with a learned potential, and not DFT (36 atoms): 2 s on one shared H100.", "r²SCAN+rVV10 single point in our DFT code, 7 runs (108 atoms): 43 to 388 s each on 16 vCPUs (AMD EPYC, AMD EPYC 9755).", "r²SCAN+rVV10 relaxation in our DFT code, 13 runs (108 atoms): 131 to 564 s each on 16 vCPUs (AMD EPYC 9755, Intel Xeon 6975P-C).", "HSE06 single point in our DFT code (108 atoms): 14 s on one H100.", "HSE06 relaxation in our DFT code, 13 runs (108 atoms): 15 to 47 s each on one H100.", "HSE06 search for a lower electronic state in our DFT code, 5 runs (108 atoms): 54 to 132 s each on one H100.", "r²SCAN+rVV10 search for a lower electronic state in our DFT code, 7 runs (108 atoms): 675 to 5,340 s each on 16 vCPUs (AMD EPYC 9755, Intel Xeon 6975P-C).", "screened hybrid single point in our DFT code (108 atoms): 31 s on one H200.", "screened hybrid single point with a search for a lower electronic state in our DFT code, 5 runs (108 atoms): 56 to 166 s each on one H100.", "rev-vdW-DF2 single point in our DFT code (108 atoms): 26 s on 16 vCPUs (AMD EPYC).", "rev-vdW-DF2 relaxation with a search for a lower electronic state in our DFT code, 5 runs (108 atoms): 112 to 500 s each on 16 vCPUs (AMD EPYC 9755).", "r²SCAN+rVV10 spin–orbit single point in our DFT code (108 atoms): 15 s on one H200.", "r²SCAN+rVV10 spin–orbit single point with a search for a lower electronic state in our DFT code, 5 runs (108 atoms): 29 to 86 s each on one H100."]}